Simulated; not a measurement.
{"formula": "C10H10N4O2S2", "space_group": "P-1", "property": "electric field gradients and quadrupole couplings", "method": {"name": "r²SCAN+rVV10", "program": "dft", "known_error": "In our tests on 74 crystals, 83 quadrupole couplings of various elements lay typically 10% from the measured ones, and within 25% four times in five, though small ones can be far off."}, "notes": ["The gradients are for atoms at rest. Vzz is the tensor's principal value of largest size. A coupling is the size of eQVzz/h, for the isotope's tabulated quadrupole moment Q (Stone, IAEA, INDC(NDS)-0833, 2021). A site's number counts its element's sites in the structure's order.", "Our tests had no ²H, and no ¹⁴N in a molecule. Where water or a CH₃, NH₃ or NH₄ group turns, a measured coupling is an average, and can be far smaller.", "The remaining notes are on the crystal's structure and ground state.", "In a crystal of molecules, the gap in r²SCAN+rVV10 was typically 35 to 45% narrower than by G₀W₀ in our tests."], "caution": "Some of these results are doubtful; see the notes after them.", "structure": {"cell": {"a": 6.908, "b": 8.23, "c": 10.885, "alpha": 74.77, "beta": 80.57, "gamma": 86.23}, "sites": [["C", "2i", 0.1366, 0.1625, 0.3547], ["C", "2i", 0.1568, 0.0129, 0.1762], ["C", "2i", 0.1731, 0.8389, 0.2043], ["C", "2i", 0.2105, 0.1163, 0.0516], ["C", "2i", 0.2447, 0.7622, 0.1061], ["C", "2i", 0.2479, 0.4155, 0.8597], ["C", "2i", 0.2777, 0.0364, 0.9537], ["C", "2i", 0.2936, 0.8618, 0.9812], ["C", "2i", 0.2927, 0.431, 0.4809], ["C", "2i", 0.363, 0.2496, 0.5028], ["H", "2i", 0.1295, 0.7655, 0.3022], ["H", "2i", 0.1098, 0.5728, 0.5579], ["H", "2i", 0.1461, 0.3697, 0.8106], ["H", "2i", 0.2599, 0.6262, 0.1271], ["H", "2i", 0.2292, 0.5517, 0.8427], ["H", "2i", 0.2718, 0.1668, 0.5828], ["H", "2i", 0.3193, 0.1099, 0.8556], ["H", "2i", 0.3468, 0.8035, 0.9033], ["H", "2i", 0.399, 0.3852, 0.8241], ["H", "2i", 0.5138, 0.242, 0.5226], ["O", "2i", 0.1553, 0.4533, 0.5761], ["O", "2i", 0.3559, 0.543, 0.3889], ["N", "2i", 0.0148, 0.7809, 0.5739], ["N", "2i", 0.064, 0.0885, 0.2755], ["N", "2i", 0.1351, 0.9005, 0.7003], ["N", "2i", 0.1782, 0.8238, 0.611], ["S", "2i", 0.1876, 0.3345, 0.0309], ["S", "2i", 0.3834, 0.1721, 0.3604]], "relaxed_in": "r²SCAN+rVV10", "starting_structure": "a measured one from the Crystallography Open Database"}, "values": {"sites": {"C1": {"Vzz_1e21_V_per_m2": -1.45, "asymmetry": 0.49}, "C2": {"Vzz_1e21_V_per_m2": 3.22, "asymmetry": 0.53}, "C3": {"Vzz_1e21_V_per_m2": 3.21, "asymmetry": 0.25}, "C4": {"Vzz_1e21_V_per_m2": -2.33, "asymmetry": 0.58}, "C5": {"Vzz_1e21_V_per_m2": 2.63, "asymmetry": 0.09}, "C6": {"Vzz_1e21_V_per_m2": 2.92, "asymmetry": 0.12}, "C7": {"Vzz_1e21_V_per_m2": 2.22, "asymmetry": 0.36}, "C8": {"Vzz_1e21_V_per_m2": 3.34, "asymmetry": 0.08}, "C9": {"Vzz_1e21_V_per_m2": 3.64, "asymmetry": 0.87}, "C10": {"Vzz_1e21_V_per_m2": 3.07, "asymmetry": 0.52}, "H1": {"Vzz_1e21_V_per_m2": 2.83, "asymmetry": 0.07, "isotope": "2H", "quadrupole_coupling_size_MHz": 0.196, "highest_NQR_line_MHz": 0.15}, "H2": {"Vzz_1e21_V_per_m2": 3.06, "asymmetry": 0.1, "isotope": "2H", "quadrupole_coupling_size_MHz": 0.212, "highest_NQR_line_MHz": 0.164}, "H3": {"Vzz_1e21_V_per_m2": 2.78, "asymmetry": 0.02, "isotope": "2H", "quadrupole_coupling_size_MHz": 0.192, "highest_NQR_line_MHz": 0.145}, "H4": {"Vzz_1e21_V_per_m2": 2.87, "asymmetry": 0.06, "isotope": "2H", "quadrupole_coupling_size_MHz": 0.198, "highest_NQR_line_MHz": 0.152}, "H5": {"Vzz_1e21_V_per_m2": 2.81, "asymmetry": 0.05, "isotope": "2H", "quadrupole_coupling_size_MHz": 0.194, "highest_NQR_line_MHz": 0.148}, "H6": {"Vzz_1e21_V_per_m2": 2.71, "asymmetry": 0.05, "isotope": "2H", "quadrupole_coupling_size_MHz": 0.187, "highest_NQR_line_MHz": 0.143}, "H7": {"Vzz_1e21_V_per_m2": 2.91, "asymmetry": 0.08, "isotope": "2H", "quadrupole_coupling_size_MHz": 0.201, "highest_NQR_line_MHz": 0.155}, "H8": {"Vzz_1e21_V_per_m2": 2.88, "asymmetry": 0.06, "isotope": "2H", "quadrupole_coupling_size_MHz": 0.199, "highest_NQR_line_MHz": 0.152}, "H9": {"Vzz_1e21_V_per_m2": 2.75, "asymmetry": 0.02, "isotope": "2H", "quadrupole_coupling_size_MHz": 0.19, "highest_NQR_line_MHz": 0.144}, "H10": {"Vzz_1e21_V_per_m2": 2.65, "asymmetry": 0.02, "isotope": "2H", "quadrupole_coupling_size_MHz": 0.183, "highest_NQR_line_MHz": 0.138}, "O1": {"Vzz_1e21_V_per_m2": 13.1, "asymmetry": 0.34, "isotope": "17O", "quadrupole_coupling_size_MHz": 8.13, "highest_NQR_line_MHz": 2.38}, "O2": {"Vzz_1e21_V_per_m2": -14.6, "asymmetry": 0.04, "isotope": "17O", "quadrupole_coupling_size_MHz": 9.04, "highest_NQR_line_MHz": 2.71}, "N1": {"Vzz_1e21_V_per_m2": -7.57, "asymmetry": 0.86, "Vzz_axis": "at 43° to its shortest bond (to C)", "isotope": "14N", "quadrupole_coupling_size_MHz": 3.74, "highest_NQR_line_MHz": 3.61}, "N2": {"Vzz_1e21_V_per_m2": -6.82, "asymmetry": 0.51, "Vzz_axis": "at 89° to its shortest bond (to C)", "isotope": "14N", "quadrupole_coupling_size_MHz": 3.37, "highest_NQR_line_MHz": 2.96}, "N3": {"Vzz_1e21_V_per_m2": -9.06, "asymmetry": 0.69, "Vzz_axis": "at 44° to its shortest bond (to N)", "isotope": "14N", "quadrupole_coupling_size_MHz": 4.48, "highest_NQR_line_MHz": 4.13}, "N4": {"Vzz_1e21_V_per_m2": -9.36, "asymmetry": 0.38, "Vzz_axis": "at 52° to its shortest bond (to N)", "isotope": "14N", "quadrupole_coupling_size_MHz": 4.63, "highest_NQR_line_MHz": 3.91}, "S1": {"Vzz_1e21_V_per_m2": -22.8, "asymmetry": 0.81, "isotope": "33S", "quadrupole_coupling_size_MHz": 38.3, "highest_NQR_line_MHz": 21.1}, "S2": {"Vzz_1e21_V_per_m2": -25.1, "asymmetry": 0.78, "isotope": "33S", "quadrupole_coupling_size_MHz": 42.1, "highest_NQR_line_MHz": 23.1}}}, "ground_state": {"method": "r²SCAN+rVV10", "program": "dft", "energy_above_hull_meV_per_atom": 277, "magnetic_order": "none"}, "notes_on_the_results": {"notes": ["By Löwdin's projections, N1's p orbital along the axis of Vzz holds 1.51 electrons, and the two across it 1.15 each on average; N3's p orbital along the axis of Vzz holds 1.46 electrons, and the two across it 1.05 each on average; N4's p orbital along the axis of Vzz holds 1.48 electrons, and the two across it 1.05 each on average. These counts move charge from anions to cations, so they compare only between sites with like neighbours, and to about 0.03 electron. In our tests such counts followed large changes of a gradient, but not always those of about 10%.", "Where the asymmetry is near 1, Vzz's sign and axis say little.", "The remaining notes are on the crystal's structure and ground state.", "Its volume ends 6% smaller than in the measured structure from which it began. The calculation leaves out thermal and zero-point expansion."]}, "run_times": {"this_property": ["r²SCAN+rVV10 single point with electric field gradients (56 atoms, 72 k-points): 32 s on 16 vCPUs (AMD EPYC).", "r²SCAN+rVV10 single point (56 atoms, 72 k-points): 43 s on 16 vCPUs (AMD EPYC).", "Together these used 20 vCPU-minutes."]}}